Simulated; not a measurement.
{"formula": "Mg4Ta2O9", "space_group": "P-3c1", "property": "quasiparticle band gap", "method": {"name": "G₀W₀ from r²SCAN, without phonons or spin–orbit coupling, but for the values that name the coupling", "program": "dft", "known_error": "In our tests on 47 oxides of early transition metals, G₀W₀ from r²SCAN was nearly always too wide: by 0.3 eV on average against ten band gaps, and by 1.2 against 37 edges of absorption. With Ti, V or Cr that is probably partly because our basis is incomplete."}, "notes": ["For the gap with spin–orbit coupling, each band edge is moved as the coupling moves it in r²SCAN.", "Excitons absorb light below this gap: by some tens of meV in a covalent semiconductor, by up to several tenths of an eV in an oxide, and by 1 to 4 eV where molecular ions or separate groups, such as NO₂⁻ or VO₄³⁻, hold them.", "The DFT code gives the quasiparticle levels, and our own scripts extrapolate them in plane waves and k-points and interpolate them onto a denser mesh of k-points."], "caution": "Some of these results are doubtful; see the notes after them.", "values": {"band_gap_eV": 6.94, "gap_type": "direct, or nearly so", "valence_top_at": "Γ", "conduction_bottom_at": "Γ", "least_direct_gap_eV": 6.94, "numerical_error_eV": 0.08, "quasiparticle_weight_at_valence_top": 0.79, "quasiparticle_weight_at_conduction_bottom": 0.83, "gap_between_the_same_states_in_r²SCAN_eV": 4.85, "gap_between_the_same_states_with_bare_exchange_eV": 15.1, "band_gap_with_spin_orbit_eV": 6.88, "least_direct_gap_with_spin_orbit_eV": 6.88}, "structure": {"cell": {"a": 5.156, "c": 14.03}, "sites": [["Mg", "4d", "1/3", "2/3", 0.0162], ["Mg", "4d", "1/3", "2/3", 0.3094], ["Ta", "4c", 0, 0, 0.1426], ["O", "6f", 0.2885, 0, 0.25], ["O", "12g", 0.0287, 0.3467, 0.9153]], "relaxed_in": "r²SCAN", "starting_structure": "a measured one from the Crystallography Open Database"}, "ground_state": {"method": "r²SCAN", "program": "dft", "energy_above_hull_meV_per_atom": 0, "band_gap_eV": 4.85, "band_gap_with_spin_orbit_eV": 4.79, "magnetic_order": "none"}, "notes_on_the_results": {"notes": ["Other k-points, in another valley or along a flat band, lie so near an edge in energy that whether the gap is direct is too close to tell. Taken at face value, the valence band is 0.02 eV lower at K than at Γ.", "On 24 k-points, with the screening and the empty bands cut off at 100 eV, G₀W₀'s gap is an unconverged 6.58 eV. Extrapolating the mesh, from 9 and 24 points, changes that by 0.00 eV. Extrapolating the basis, by runs with harder PAW files and cutoffs of up to 260 eV on a coarser mesh, and by a remainder that is fitted to higher cutoffs in small cells, changes it by +0.37 eV. The numerical error is about ±0.08 eV, mostly from the basis."]}, "run_times": {"this_property": ["G₀W₀@r²SCAN quasiparticle energies with their ground state, 3 runs (30 atoms): from 23 s (4 k-points, 853 bands, 100 eV screening cutoff) to 63 s (4 k-points, 937 bands, 105 eV screening cutoff) on 4 vCPUs (AMD EPYC), summing to 2.1 min.", "G₀W₀@r²SCAN quasiparticle energies with their ground state, 2 runs (30 atoms): 28 s (4 k-points, 1,702 bands, 165 eV screening cutoff) and 46 s (24 k-points, 853 bands, 100 eV screening cutoff) on 16 vCPUs (AMD EPYC).", "G₀W₀@r²SCAN quasiparticle energies with their ground state (30 atoms, 4 k-points, 3,222 bands, 260 eV screening cutoff): 2.0 min on 60 vCPUs (Intel Xeon).", "r²SCAN single point with band energies (30 atoms, 36 k-points, bands at 4 k-points): 10 s on 4 vCPUs (AMD EPYC).", "r²SCAN+SOC single point with band energies (30 atoms, 36 k-points, with a search for the band edges over many further k-points): 36 s on 16 vCPUs (AMD EPYC).", "Together these used 2.7 vCPU-hours."]}}